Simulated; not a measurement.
{"series": "A metal's adatom takes a ligand from the terrace and desorbs (the metal and its face: Ti on Ti(0001); the element that it takes: I; its other ligands, which are O atoms: 0; the atoms of that element on the cell's terrace: 1)", "what_changes": "the atoms of that element that it already has", "about": "These values are gathered from the members' own records, and the series may have further members that aren't given here. A pair of members is compared in the methods that have both. The methods disagree on it if two put it in opposite orders, each by more than any stated margin, and it's otherwise too close to tell if one is within that margin. Signs are counted likewise. A percentage is null where the mean size is within the margin. Agreement between methods doesn't show that they're right.", "quantities": [{"quantity": "the barrier to the ligand's uptake, from the lowest earlier minimum, in eV", "methods_and_checks": ["Plane-wave PAW DFT on slabs in the DFT code, with no zero-point terms. A learned potential proposed the structures, r²SCAN+rVV10 converged them, and any other method is a single point on those. This sort of step hasn't been checked against measurements. In a related check of 14 measured bonds of H, O, Cl and I atoms to metals, r²SCAN+rVV10 overbound by a mean 12% (28% in the four with a halogen), where RPBE erred by 5%. The methods' agreement is therefore also counted without them. Each member's path starts from just one arrangement. So a difference of several tenths of an eV, or as much as a barrier itself, may only reflect the side from which the ligand comes, or a missed path."], "members": [{"member": "0", "note": "Its own record lists a doubt. One of its adsorbed product's ligands still sits in a hollow of the terrace.", "r²SCAN+rVV10": 0.08, "rev-vdW-DF2": 0.02, "RPBE": 0.06}, {"member": "1", "note": "Its own record lists a doubt. One of its adsorbed product's ligands still sits in a hollow of the terrace. The barrier's saddle is that of the approach across the terrace, with the new bond's atoms still 3.9 Å apart.", "r²SCAN+rVV10": 0.1, "rev-vdW-DF2": 0.07, "RPBE": 0.09}, {"member": "2", "note": "Its own record lists a doubt. One of its adsorbed product's ligands still sits in a hollow of the terrace. The barrier counts from before a move of 1.6 Å to the path's start, whose own saddle wasn't located. ", "r²SCAN+rVV10": 0.08, "rev-vdW-DF2": 0.12, "RPBE": 0.13}, {"member": "3", "note": "Its own record lists a doubt. It counts from a form of the surface 0.10 eV below the prepared one. One of its adsorbed product's ligands still sits in a hollow of the terrace. The barrier counts from before a move of 1.2 Å to the path's start, whose own saddle wasn't located. ", "r²SCAN+rVV10": 0.52, "rev-vdW-DF2": 0.48, "RPBE": 0.58}], "agreement": {"margin": 0.03, "rev-vdW-DF2 against r²SCAN+rVV10": {"on_each_member's_sign": {"agree": 3, "disagree": 0, "too_close_to_tell": 1}, "on_each_pair's_order": {"agree": 3, "disagree": 0, "too_close_to_tell": 3}, "mean_difference": -0.0225, "mean_absolute_difference_as_percent_of_the_mean_size": 21.8, "mean_absolute_difference_in_changes_between_members_as_percent_of_their_mean_size": 23.1}, "RPBE against r²SCAN+rVV10": {"on_each_member's_sign": {"agree": 4, "disagree": 0}, "on_each_pair's_order": {"agree": 3, "disagree": 0, "too_close_to_tell": 3}, "mean_difference": 0.02, "mean_absolute_difference_as_percent_of_the_mean_size": 17.9, "mean_absolute_difference_in_changes_between_members_as_percent_of_their_mean_size": 22.4}}}, {"quantity": "the reaction energy of the ligand's uptake, to the lowest adsorbed product found, in eV", "methods_and_checks": ["Plane-wave PAW DFT on slabs in the DFT code, with no zero-point terms. A learned potential proposed the structures, r²SCAN+rVV10 converged them, and any other method is a single point on those. This sort of step hasn't been checked against measurements. In a related check of 14 measured bonds of H, O, Cl and I atoms to metals, r²SCAN+rVV10 overbound by a mean 12% (28% in the four with a halogen), where RPBE erred by 5%. The methods' agreement is therefore also counted without them."], "members": [{"member": "0", "note": "Its own record lists a doubt. One of its adsorbed product's ligands still sits in a hollow of the terrace.", "r²SCAN+rVV10": -0.12, "rev-vdW-DF2": -0.1, "RPBE": -0.09}, {"member": "1", "note": "Its own record lists a doubt. One of its adsorbed product's ligands still sits in a hollow of the terrace.", "r²SCAN+rVV10": 0.03, "rev-vdW-DF2": -0.01, "RPBE": -0.01}, {"member": "2", "note": "Its own record lists a doubt. One of its adsorbed product's ligands still sits in a hollow of the terrace.", "r²SCAN+rVV10": 0.08, "rev-vdW-DF2": 0.1, "RPBE": 0.12}, {"member": "3", "note": "Its own record lists a doubt. It counts from a form of the surface 0.10 eV below the prepared one. One of its adsorbed product's ligands still sits in a hollow of the terrace.", "r²SCAN+rVV10": 0.45, "rev-vdW-DF2": 0.49, "RPBE": 0.55}], "agreement": {"margin": 0.03, "rev-vdW-DF2 against r²SCAN+rVV10": {"on_each_member's_sign": {"agree": 3, "disagree": 0, "too_close_to_tell": 1}, "on_each_pair's_order": {"agree": 6, "disagree": 0}, "mean_difference": 0.01, "mean_absolute_difference_as_percent_of_the_mean_size": 17.6, "mean_absolute_difference_in_changes_between_members_as_percent_of_their_mean_size": 13.6}, "RPBE against r²SCAN+rVV10": {"on_each_member's_sign": {"agree": 3, "disagree": 0, "too_close_to_tell": 1}, "on_each_pair's_order": {"agree": 6, "disagree": 0}, "mean_difference": 0.0325, "mean_absolute_difference_as_percent_of_the_mean_size": 30.9, "mean_absolute_difference_in_changes_between_members_as_percent_of_their_mean_size": 24.4}}}, {"quantity": "the desorption energy of the lowest adsorbed product found, in eV", "methods_and_checks": ["Plane-wave PAW DFT on slabs in the DFT code, with no zero-point terms. A learned potential proposed the structures, r²SCAN+rVV10 converged them, and any other method is a single point on those. This sort of step hasn't been checked against measurements. In a related check of 14 measured bonds of H, O, Cl and I atoms to metals, r²SCAN+rVV10 overbound by a mean 12% (28% in the four with a halogen), where RPBE erred by 5%. The methods' agreement is therefore also counted without them."], "members": [{"member": "0", "note": "Its own record lists a doubt. One of its adsorbed product's ligands still sits in a hollow of the terrace.", "r²SCAN+rVV10": 4.78, "rev-vdW-DF2": 5.15, "RPBE": 4.17}, {"member": "1", "note": "Its own record lists a doubt. One of its adsorbed product's ligands still sits in a hollow of the terrace.", "r²SCAN+rVV10": 5.06, "rev-vdW-DF2": 5.44, "RPBE": 4.01}, {"member": "2", "note": "Its own record lists a doubt. One of its adsorbed product's ligands still sits in a hollow of the terrace.", "r²SCAN+rVV10": 5.7, "rev-vdW-DF2": 5.85, "RPBE": 4.07}, {"member": "3", "note": "Its own record lists a doubt. One of its adsorbed product's ligands still sits in a hollow of the terrace.", "r²SCAN+rVV10": 6.38, "rev-vdW-DF2": 6.21, "RPBE": 4.14}], "agreement": {"margin": 0.03, "rev-vdW-DF2 against r²SCAN+rVV10": {"on_each_member's_sign": {"agree": 4, "disagree": 0}, "on_each_pair's_order": {"agree": 6, "disagree": 0}, "mean_difference": 0.183, "mean_absolute_difference_as_percent_of_the_mean_size": 4.9, "mean_absolute_difference_in_changes_between_members_as_percent_of_their_mean_size": 34.4}, "RPBE against r²SCAN+rVV10": {"on_each_member's_sign": {"agree": 4, "disagree": 0}, "on_each_pair's_order": {"agree": 3, "disagree": 2, "too_close_to_tell": 1}, "mean_difference": -1.38, "mean_absolute_difference_as_percent_of_the_mean_size": 25.2, "mean_absolute_difference_in_changes_between_members_as_percent_of_their_mean_size": 100.6}}}, {"quantity": "the reaction energy, to the product in the gas, in eV", "methods_and_checks": ["Plane-wave PAW DFT on slabs in the DFT code, with no zero-point terms. A learned potential proposed the structures, r²SCAN+rVV10 converged them, and any other method is a single point on those. This sort of step hasn't been checked against measurements. In a related check of 14 measured bonds of H, O, Cl and I atoms to metals, r²SCAN+rVV10 overbound by a mean 12% (28% in the four with a halogen), where RPBE erred by 5%. The methods' agreement is therefore also counted without them."], "members": [{"member": "0", "note": "Its own record lists a doubt. One of its adsorbed product's ligands still sits in a hollow of the terrace.", "r²SCAN+rVV10": 4.67, "rev-vdW-DF2": 5.05, "RPBE": 4.07}, {"member": "1", "note": "Its own record lists a doubt. One of its adsorbed product's ligands still sits in a hollow of the terrace.", "r²SCAN+rVV10": 5.09, "rev-vdW-DF2": 5.42, "RPBE": 4.0}, {"member": "2", "note": "Its own record lists a doubt. One of its adsorbed product's ligands still sits in a hollow of the terrace.", "r²SCAN+rVV10": 5.78, "rev-vdW-DF2": 5.95, "RPBE": 4.19}, {"member": "3", "note": "Its own record lists a doubt. It counts from a form of the surface 0.10 eV below the prepared one. One of its adsorbed product's ligands still sits in a hollow of the terrace.", "r²SCAN+rVV10": 6.83, "rev-vdW-DF2": 6.7, "RPBE": 4.69}], "agreement": {"margin": 0.03, "rev-vdW-DF2 against r²SCAN+rVV10": {"on_each_member's_sign": {"agree": 4, "disagree": 0}, "on_each_pair's_order": {"agree": 6, "disagree": 0}, "mean_difference": 0.188, "mean_absolute_difference_as_percent_of_the_mean_size": 4.5, "mean_absolute_difference_in_changes_between_members_as_percent_of_their_mean_size": 23.6}, "RPBE against r²SCAN+rVV10": {"on_each_member's_sign": {"agree": 4, "disagree": 0}, "on_each_pair's_order": {"agree": 5, "disagree": 1}, "mean_difference": -1.35, "mean_absolute_difference_as_percent_of_the_mean_size": 24.2, "mean_absolute_difference_in_changes_between_members_as_percent_of_their_mean_size": 71.4}}}]}